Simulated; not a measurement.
{"formula": "ZnAl2O4", "space_group": "Fd-3m", "property": "relaxed structure and ground state", "method": {"name": "rev-vdW-DF2", "program": "VASP 6.6.1", "in_general": "The crystal is relaxed with density functional theory in VASP, a plane-wave PAW code, using rev-vdW-DF2, a nonlocal van der Waals functional, with spin. DFT starts from a learned potential's guess (PET-MAD or PET-OMat) where that lies near the starting structure, and from the starting structure too where the guess goes far. A few collinear magnetic orders are tried wherever a moment survives, and the relaxation keeps the starting symmetry unless such an order lowers it. All this is at 0 K, for perfectly ordered crystals, without zero-point energy, spin–orbit coupling or a Hubbard U. VASP gives the energies, forces and stresses, and our own optimiser moves the atoms and the cell, with the stress corrected for the finite cutoff."}, "structure": {"origin_choice": 2, "cell": {"a": 8.132}, "sites": [["Zn", "8a", 0.125, 0.125, 0.125], ["Al", "16d", 0.5, 0.5, 0.5], ["O", "32e", 0.2642, 0.2642, 0.2642]], "relaxed_in": "rev-vdW-DF2", "starting_structure": "a measured one from the Crystallography Open Database", "before_relaxation": {"space_group": "Fd-3m", "origin_choice": 2, "cell": {"a": 8.085}, "sites": [["Zn", "8a", 0.125, 0.125, 0.125], ["Al", "16d", 0.5, 0.5, 0.5], ["O", "32e", 0.2644, 0.2644, 0.2644]]}}, "values": {"volume_Å3_per_atom": 9.6, "density_g_per_cm3": 4.53, "formation_energy_eV_per_atom": -2.807, "band_gap_eV": 4.0, "least_direct_gap_eV": 4.0, "magnetic_order": "none"}, "measured": ["Measured at an unlisted temperature: a = 8.085 Å (Popovic et al., American Mineralogist, 2009; COD 9013642). The relaxed volume is 1.8% larger. In the measured cell, the relaxed fractional coordinates put every atom within 0.01 Å of its measured place."], "notes_on_the_results": {"notes": ["Relaxed ZnAl₂O₄: space group Fd-3m, 14 atoms in the primitive cell, 9.60 Å³ per atom, 4.53 g/cm³", "Neighbours: Zn has 4 O at 1.96 Å [ZnO₄ tetrahedron]. Al has 6 O at 1.92 Å [AlO₆ octahedron, angles 83 to 97°]. O has 3 Al at 1.92 Å and 1 Zn at 1.96 Å. The shortest Al–Al distance is 2.87 Å, Zn–Al 3.37 Å and Zn–Zn 3.52 Å.", "Formation energy: −2.807 eV per atom, from hcp Zn (space group P6_3/mmc), fcc Al (space group Fm-3m) and O₂ molecules.", "Magnetism: no moments survive from a start with parallel spins.", "Band gap (rev-vdW-DF2): 4.00 eV, direct, at Γ."]}, "run_times": {"this_calculation": ["VASP, rev-vdW-DF2 single point, 2 runs (14 atoms): 40 s (6×6×6 k-mesh) and 44 s (4×4×4 k-mesh, spin-polarised, light settings) on 16 vCPUs.", "The learned potential PET-OMat, finite-difference Hessian to precondition DFT's relaxation (14 atoms): 8 s on 4 vCPUs (Intel Xeon).", "VASP, rev-vdW-DF2 relaxation (14 atoms, 4×4×4 k-mesh, 3 steps): 79 s on 16 vCPUs (AMD EPYC).", "VASP, rev-vdW-DF2 single point with band energies (14 atoms, 4×4×4 k-mesh, bands at 52 k-points): 85 s on 16 vCPUs (AMD EPYC).", "Together these used 67 vCPU-minutes."]}}